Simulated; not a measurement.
{"formula": "YAgPuS4", "space_group": "Imma", "property": "relaxed structure and formation energy", "method": {"name": "r²SCAN+rVV10", "program": "dft", "known_error": "On compounds of Pa to Cm in our tests, with or without rVV10, it missed over 50 measured formation enthalpies by 0.07 to 0.08 eV per atom and 147 volumes by 2.2% on average."}, "notes": ["A learned potential took the relaxation's first steps, and DFT finished it. No distortion of lower symmetry was looked for, except any that an order of spins or orbitals brings, so the crystal may be unstable against one.", "The values with spin–orbit coupling rest on a further run, with no atom moved and the spins started along c. All the others leave it out. With Pa to Cm we haven't tested the coupling's effect on the formation energy against measurement, and it can differ much between functionals and between programs.", "The hull is built from a list of measured and predicted phases of these elements, in the same method. Most of those were relaxed by a learned potential and then loosely by DFT, which in a few left the potential's cell as it was.", "In our tests the cohesive energies of 22 transition metals missed by 0.4 eV per atom on average, and a compound carries its elements' errors in proportion.", "In our tests the cohesive energies of Th to Cm missed by up to 1 eV per atom.", "The density takes Pu's mass number as 244.", "A label such as S1 counts that element's sites, in the structure's order.", "Our list of phases has no other structure of this formula, so none was compared.", "A partly filled 5f shell has several states in r²SCAN, and a calculation can end in one that is up to 0.1 eV per atom above the lowest, with another gap and another ranking of the magnetic orders.", "The moments on plutonium are the spins alone, without the orbital moment, which opposes the spin and is usually as large or larger. The real moments on plutonium, and their order, may be quite different, or they may vanish. With five 5f electrons plutonium's real moment is about 1 μB at most, and with six it is zero, so a larger spin here doesn't mean a larger real moment.", "Plutonium has no stable isotope, so this crystal is radioactive.", "r²SCAN+rVV10 can choose the wrong magnetic order, or give one to a crystal that really has none."], "caution": "Some of these results are doubtful; see the notes after them.", "structure": {"cell": {"a": 7.784, "b": 8.076, "c": 11.14}, "sites": [["Ag", "4e", 0, 0.25, 0.6332], ["Y", "4c", 0.25, 0.25, 0.25], ["Pu", "4a", 0, 0, 0], ["S", "8h", 0, 0.0157, 0.2404], ["S", "8i", 0.2319, 0.25, 0.0054]], "relaxed_in": "r²SCAN+rVV10", "before_relaxation": {"source": "a calculated one from the Alexandria database", "space_group": "Imma", "cell": {"a": 7.899, "b": 8.059, "c": 11.191}, "sites": [["Ag", "4e", 0, 0.25, 0.6296], ["Y", "4c", 0.25, 0.25, 0.25], ["Pu", "4a", 0, 0, 0], ["S", "8h", 0, 0.0149, 0.2394], ["S", "8i", 0.2287, 0.25, 0.0044]]}}, "values": {"formation_energy_eV_per_atom": -1.634, "energy_above_hull_meV_per_atom": 50, "cohesive_energy_eV_per_atom": 4.99, "band_gap_eV": 0.55, "gap_is_direct": false, "least_direct_gap_eV": 0.63, "density_g_per_cm3": 5.4, "volume_Å3_per_atom": 25.01, "magnetic_order": "antiferromagnetic", "kind_of_order_is_decided_in_this_method": true, "net_moment_μB_per_formula_unit": 0.0, "formation_energy_with_spin_orbit_eV_per_atom": -1.647, "band_gap_with_spin_orbit_eV": 0.5, "dimensions_of_bonding": 3, "is_polar": false, "nearest_neighbours_Å": {"Ag–S": 2.57, "Pu–S": 2.68, "Y–S": 2.72}, "neighbours": {"Ag": "4 S (2 at 2.57 and 2 at 2.60 Å) [AgS₄ tetrahedron, angles 107 to 113°]", "Y": "6 S (4 at 2.72 and 2 at 2.73 Å) [YS₆ octahedron, angles 86 to 94°]", "Pu": "6 S (2 at 2.68 and 4 at 2.71 Å) [PuS₆ octahedron, angles 84 to 96°]", "S1": "1 Ag at 2.57 Å, 1 Pu at 2.68 Å and 2 Y at 2.72 Å", "S2": "1 Ag at 2.60 Å, 2 Pu at 2.71 Å and 1 Y at 2.73 Å"}, "shortest_distances_of_other_pairs_Å": {"Y–Y": 3.89, "Y–Pu": 3.95}, "lowest_mixture_of_other_formulas": [{"formula": "YAgS2", "space_group": "P-42_1m", "share_of_atoms": 0.571, "formation_energy_eV_per_atom": -1.57, "structure_is_by_analogy": true}, {"formula": "Pu3S5", "space_group": "Pnma", "share_of_atoms": 0.229, "formation_energy_eV_per_atom": -2.043, "structure_is_by_analogy": true}, {"formula": "Pu2S5", "space_group": "P4_2/nmc", "share_of_atoms": 0.2, "formation_energy_eV_per_atom": -1.601, "structure_is_by_analogy": true}], "energy_above_that_mixture_meV_per_atom": 50}, "notes_on_the_results": {"notes": ["Through its 4 S, Ag shares corners with 6 Y and 6 Pu. Through its 6 S, Y shares edges with 2 Y and 4 Pu, and corners with 6 Ag. Through its 6 S, Pu shares edges with 4 Y and 2 Pu, and corners with 6 Ag.", "The formation energy is relative to fcc Ag, hcp Y (ferromagnetic in r²SCAN+rVV10, unlike the real metal; the moments lower that metal by about 40 meV per Y atom), distorted δ-Pu (not its usual form, antiferromagnetic in r²SCAN+rVV10, unlike the real metal) and orthorhombic S₈.", "Its gap is called direct or indirect in the zone of the magnetic cell, which is twice as large as the crystal's primitive cell and folds its bands. r²SCAN puts the filled 5f levels of plutonium too high and the empty ones too low, so the real gap may be much wider than r²SCAN's.", "Spin–orbit coupling changes the gap by at most a third, and on average narrows the direct gaps by under a third of the least one, so the bands are taken not to be inverted by it. Its band edges weren't searched for again with spin–orbit coupling, so its gap with that may be too wide."]}, "run_times": {"relaxation_and_ground_state": ["The learned potential PET-OMat, first guess at the structure, which DFT may not use (14 atoms): 7 s on 4 vCPUs (AMD EPYC).", "r²SCAN+rVV10 single point (14 atoms, 3×3×3 k-mesh, spin-polarised): 3.0 min on 4 vCPUs (Intel Xeon).", "r²SCAN+rVV10 single point, 11 runs (spin-polarised): from 56 s (14 atoms, 128 k-points, light settings) to 6.1 min (28 atoms, 64 k-points, light settings) on 16 vCPUs, summing to 31 min.", "r²SCAN+rVV10 relaxation, 2 runs (14 atoms, spin-polarised): 1.8 min (5×5×5 k-mesh, 2 steps) and 4.1 min (72 k-points, 6 steps) on 16 vCPUs (Intel Xeon).", "r²SCAN+rVV10 relaxation (28 atoms, 30 k-points, spin-polarised, 5 steps): 21 min on 32 vCPUs (Intel Xeon).", "r²SCAN+rVV10 relaxation, with its SCF unconverged (28 atoms, 30 k-points, spin-polarised): 5.6 min on 16 vCPUs (Intel Xeon).", "r²SCAN+rVV10 single point with band energies, 3 runs (28 atoms, spin-polarised): from 7.8 min (64 k-points, bands at 37 k-points) to 9.6 min (24 k-points, bands at 11 k-points) on 16 vCPUs (Intel Xeon), summing to 26 min.", "r²SCAN+rVV10+SOC single point with band energies, 2 runs (28 atoms, 24 k-points, bands at 11 k-points): 69 to 77 min each on 16 vCPUs (Intel Xeon).", "Together these used 69 vCPU-hours."]}}